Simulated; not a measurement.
{"material": "amorphous SiO₂", "defect": "interstitial Br", "method": "These results are calculated by density functional theory, in the hybrid HSE06 unless a key names another functional. The film is modelled by 6 periodic cells, with no surface, which were chosen from 12 for a low energy, a wide gap and few dangling bonds. First the learned potential PET-MAD-S 1.6 quenched them from the melt at about 80 K/ps, with springs to keep hot anions from pairing. r²SCAN then aged each by keeping whichever of over 100 local disturbances lowered it, and r²SCAN+rVV10 relaxed it to zero stress. Plain r²SCAN then relaxed its atoms once more. Each site is a random hollow of a cell. The film only relaxes about the defect, and isn't melted or annealed with it, so an impurity that was there during growth may be bonded otherwise. The search can move the defect by a bond or more, and to another place at each charge. Our plane-wave PAW DFT code relaxed each charge at fixed volume and spin, first in r²SCAN (500 eV) from distorted starts and from the neighbouring charges' structures, and then in HSE06 (450 eV) from the best of those, at the k-point (¼, ¼, ¼), with Γ too for the band edges. Spin–orbit coupling and zero-point motion are left out. Charged cells have Kumagai and Oba's correction, and vertical levels that of Gake et al., both in our own code, with the film's dielectric constants from perturbation theory in r²SCAN, at Γ in one to three of its cells.", "known_error": "In our tests, mostly on vacancies, H and main-group guests in oxides and nitrides, a site's thermodynamic level in HSE06 moved by 0.05 eV in VASP at the same structures (root mean square), by 0.2 in a cell four times as large, and by 0.2 with 60% more starts, which moved a mean of six sites by 0.1. Most hardly moved, and a few by 1 eV or more. Those starts moved HSE06's vertical levels by 0.4 eV, and formation energies in both HSE06 and r²SCAN by 0.2, apart from two sites in Si₃N₄. Where we compared them, HSE06's gaps of such cells lay from about 1.5 eV under measured ones (SiO₂ and AlN) to about 1 over (Nb₂O₅), so whether a level near an edge is in a real film's gap isn't settled.", "check_against_measurements": "In HSE06, eleven vertical levels in amorphous oxides were 0.9 eV from measured absorption, photoemission and detrapping energies (root mean square), which misses our bar of 0.6, though an absorption also has the attraction that these leave out. The error in a change was 1.2 eV, against 2.1 for predicting none. HSE06's thermodynamic levels in two silicate glasses failed against redox potentials in melts: under 80% of pairs were in order, and changes were worse than predicting none. A melt compensates each charge and these cells don't, and the errors follow the defect's charge, by about 1 eV for each unit.", "warnings": ["Some of these results are doubtful; see the notes after them."], "definitions": "A level is the Fermi level at which two relaxed charges are equal in energy, whatever barrier lies between them. A vertical level keeps the atoms of its first charge, and has no attraction between electron and hole. Each method's edges are its own highest filled and lowest empty levels of the same cell with nothing added. They can be tail states, and they and the film's own traps can lie on the miscoordinated atoms that a fast quench leaves. U is the level at which a charge gains an electron less that at which it loses one. It is given only at sites where every carrier is on or beside the defect, so its mean needn't be the difference of the mean levels. A carrier counts as spread if under about half of it lies in a sphere of 15 atoms' volume. So small a cell can't hold a shallow, hydrogen-like state. A state with no unpaired electron is spin-restricted. Each method has its own state of each charge, which is the lowest that it found, except that one with a spread carrier has to be 0.7 eV lower to count, and one with a carrier trapped elsewhere 0.5 eV. Charges that weren't tried can be lower, as the film itself can trap further carriers. A bond is any contact within 0.45 Å of the covalent radii's sum that no third atom bridges at over 80°. Formation energies have the Fermi level at the method's own valence edge, and exchange atoms with solid Br₂. They leave out what the glass itself gained, where undoing the defect shows a gain. An atom's spin or share is that in its Voronoi cell.", "charges_tried": ["+1", "0", "−1"], "site": "1 of 6", "place_angstrom": [4.12, 1.36, 10.33], "the_host_cells_atoms_by_number_of_bonds_in_r2scan": {"O": {"2": 72}, "Si": {"4": 36}}, "structure_before_relaxing_made_from_the_r2scan_host": {"lattice_angstrom": [[11.376, -0.183, 0.083], [-0.183, 11.779, 0.377], [0.083, 0.377, 11.96]], "positions_angstrom": {"O1": [1.97, 9.82, 11.91], "O2": [2.3, 9.64, 4.19], "O3": [10.48, 2.21, 10.49], "O4": [1.3, 4.61, 3.98], "O5": [5.87, 3.27, 6.01], "O6": [4.55, 8.43, 3.78], "O7": [4.61, 11.02, 4.01], "O8": [11.03, 9.3, 10.87], "O9": [1.16, 7.24, 3.78], "O10": [1.61, 10.75, 9.49], "O11": [3.93, 6.27, 11.7], "O12": [4.97, 10.13, 6.44], "O13": [10.45, 5.49, 7.13], "O14": [9.49, 6.19, 12.12], "O15": [6.29, 6.56, 4.25], "O16": [8.74, 8.62, 4.32], "O17": [3.85, 6.69, 9.14], "O18": [0.23, 9.35, 2.57], "O19": [5.28, 1.68, 1.22], "O20": [6.49, 10.69, 10.13], "O21": [9.2, 9.83, 6.56], "O22": [8.81, 4.47, 2.39], "O23": [4.32, 10.02, 8.95], "O24": [0.41, 2.1, 4.07], "O25": [6.4, 5.69, 6.76], "O26": [2.71, 11.08, 7.15], "O27": [5.01, 6.68, 1.91], "O28": [6.47, 3.86, 8.61], "O29": [10.86, 10.85, 0.69], "O30": [0.01, 9.15, 5.22], "O31": [6.12, 5.9, 10.27], "O32": [1.33, 6.48, 8.06], "O33": [1.57, 1.25, 7.79], "O34": [4.58, 4.18, 1.63], "O35": [8.68, 10.7, 11.4], "O36": [2.53, 0.57, 12.23], "O37": [7.26, 2.81, 3.79], "O38": [0.4, 1.68, 1.44], "O39": [8.39, 0.94, 9.36], "O40": [8.34, 3.88, 6.79], "O41": [9.13, 7.06, 2.36], "O42": [0.98, 3.34, 6.29], "O43": [11.14, 4.56, 11.08], "O44": [3.51, 9.99, 1.9], "O45": [5.22, 8.38, 10.73], "O46": [10.27, 3.97, 5.01], "O47": [10.62, 11.44, 3.35], "O48": [2.98, 8.46, 7.41], "O49": [6.85, 8.41, 2.46], "O50": [8.49, 4.7, 10.19], "O51": [8.59, 6.02, 5.35], "O52": [1.84, 8.19, 9.87], "O53": [10.85, 8.11, 7.69], "O54": [10.34, 6.46, 9.56], "O55": [6.0, 0.86, 5.24], "O56": [10.48, 1.89, 7.87], "O57": [2.49, 5.82, 1.98], "O58": [6.36, 3.37, 11.1], "O59": [7.77, 2.43, 1.17], "O60": [2.82, 2.29, 1.79], "O61": [9.56, 1.97, 2.91], "O62": [0.11, 10.85, 7.28], "O63": [9.08, 9.69, 2.03], "O64": [10.58, 11.65, 9.97], "O65": [0.95, 3.55, 8.92], "O66": [7.04, 0.82, 11.59], "O67": [11.23, 5.51, 2.11], "O68": [4.67, 2.54, 3.69], "O69": [4.29, 10.86, 11.42], "O70": [7.08, 10.49, 5.05], "O71": [1.66, 2.88, 11.32], "O72": [7.17, 8.11, 6.27], "Si73": [8.43, 8.43, 2.76], "Si74": [10.99, 1.27, 2.9], "Si75": [2.52, 7.44, 8.6], "Si76": [9.83, 5.47, 10.72], "Si77": [10.29, 10.69, 11.25], "Si78": [1.83, 1.63, 0.7], "Si79": [5.08, 9.95, 10.34], "Si80": [6.75, 4.14, 7.05], "Si81": [5.96, 2.37, 4.67], "Si82": [9.43, 4.84, 6.08], "Si83": [3.73, 9.78, 3.46], "Si84": [5.6, 11.08, 5.29], "Si85": [8.33, 2.94, 2.59], "Si86": [7.11, 6.62, 5.65], "Si87": [11.09, 6.58, 8.14], "Si88": [2.96, 10.51, 0.49], "Si89": [1.41, 11.43, 8.04], "Si90": [4.35, 2.66, 2.11], "Si91": [10.75, 9.39, 6.72], "Si92": [0.4, 3.38, 10.44], "Si93": [3.75, 9.9, 7.46], "Si94": [4.8, 6.82, 10.46], "Si95": [0.4, 3.55, 4.8], "Si96": [1.25, 9.54, 10.5], "Si97": [0.92, 8.83, 3.95], "Si98": [9.98, 1.26, 9.28], "Si99": [6.57, 1.88, 0.26], "Si100": [9.66, 5.68, 1.75], "Si101": [1.19, 5.85, 2.94], "Si102": [0.66, 2.57, 7.66], "Si103": [8.03, 9.31, 5.59], "Si104": [5.67, 7.51, 3.1], "Si105": [7.53, 11.69, 10.82], "Si106": [10.56, 10.31, 2.19], "Si107": [3.94, 5.63, 1.33], "Si108": [6.88, 4.48, 10.05], "Br109": [4.12, 1.36, 10.33]}}, "gap_in_hse06_ev": 7.56, "gap_in_r2scan_ev": 6.42, "levels": [{"charges": "+1/0", "above_valence_edge_in_hse06_ev": 1.55, "below_conduction_edge_in_hse06_ev": 6.01, "above_valence_edge_in_r2scan_ev": 0.62}, {"charges": "0/−1", "above_valence_edge_in_hse06_ev": 4.26, "below_conduction_edge_in_hse06_ev": 3.3, "above_valence_edge_in_r2scan_ev": 3.26}], "vertical_levels": [{"from_charge": "+1", "to_charge": "0", "above_valence_edge_in_hse06_ev": 4.55, "below_conduction_edge_in_hse06_ev": 3.01}, {"from_charge": "0", "to_charge": "−1", "above_valence_edge_in_hse06_ev": 5.13, "below_conduction_edge_in_hse06_ev": 2.43}, {"from_charge": "−1", "to_charge": "0", "above_valence_edge_in_hse06_ev": 3.46, "below_conduction_edge_in_hse06_ev": 4.11}], "u_by_charge_in_hse06_ev": {"0": 2.7}, "states_in_hse06": [{"charge": "+1", "unpaired_electrons": 0, "carriers": "on or beside the defect", "lowest_of_the_charges_tried_at_fermi_levels": "below 1.55 eV", "formation_energy_in_r2scan_ev": 0.48, "correction_included_in_hse06_ev": 0.6, "bonds_of_the_added_Br": "O at 1.90 Å", "new_bonds_between_anions": ["O5–Br109 at 1.90 Å"], "other_minima": [{"uncorrected_energy_over_this_in_hse06_ev": 0.88, "unpaired_electrons": 2}], "unpaired_electrons_tried_in_either_method": [0, 2], "starts": {"HSE06": 2, "r²SCAN": 25}, "largest_force_ev_per_angstrom": 0.034, "relaxed_positions_of_atoms_that_moved_over_0.15_angstrom": {"O5": [5.78, 3.09, 6.14], "O25": [6.32, 5.6, 6.66], "O33": [1.69, 1.27, 7.69], "O37": [7.32, 2.9, 3.92], "O59": [7.69, 2.4, 1.3], "Br109": [4.17, 2.45, 6.93]}}, {"charge": "0", "unpaired_electrons": 1, "carriers": "on or beside the defect", "lowest_of_the_charges_tried_at_fermi_levels": "above 1.55 eV and below 4.26 eV", "formation_energy_in_r2scan_ev": 1.11, "bonds_of_the_added_Br": "none", "atoms_with_most_spin": [{"atom": "Br109", "spin": 0.89}], "unpaired_electrons_tried_in_either_method": [1], "starts": {"HSE06": 1, "r²SCAN": 31}, "largest_force_ev_per_angstrom": 0.023, "relaxed_positions_of_atoms_that_moved_over_0.15_angstrom": {"Br109": [4.23, 2.06, 8.8]}}, {"charge": "−1", "unpaired_electrons": 0, "lowest_of_the_charges_tried_at_fermi_levels": "above 4.26 eV", "formation_energy_in_r2scan_ev": 4.36, "correction_included_in_hse06_ev": 0.3, "bonds_of_the_added_Br": "none", "other_minima": [{"uncorrected_energy_over_this_in_hse06_ev": 0.1, "unpaired_electrons": 0}], "unpaired_electrons_tried_in_either_method": [0], "starts": {"HSE06": 2, "r²SCAN": 18}, "largest_force_ev_per_angstrom": 0.015, "relaxed_positions_of_atoms_that_moved_over_0.15_angstrom": {"O7": [4.52, 11.02, 4.15], "O12": [5.03, 10.17, 6.58], "O23": [4.23, 9.94, 9.07], "O44": [3.39, 10.03, 2.0], "O58": [6.48, 3.43, 11.16], "O69": [4.41, 10.69, 11.63], "Br109": [4.44, 1.5, 9.27]}}], "notes_on_the_results": {"warnings": ["HSE06 often shares a hole between two O in silica, as at five of our six sites of Al there, where spin resonance finds it on one."]}}